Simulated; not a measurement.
{"formula": "LiFe(SO4)F", "space_group": "P-1", "property": "electric field gradients and quadrupole couplings", "method": {"name": "r²SCAN+U (U = 2.5 eV on Fe)", "program": "dft", "known_error": "In our tests on 74 crystals, none a known magnet or with a U, 83 quadrupole couplings lay typically 10% from the measured ones, but small ones can be far off, and in four salts with nearly degenerate d orbitals Fe's Mössbauer splittings were mostly 1.6 to 3 times too large."}, "notes": ["The gradients are for atoms at rest. Vzz is the tensor's principal value of largest size. A coupling is the size of eQVzz/h, for the isotope's tabulated quadrupole moment Q (Stone, IAEA, INDC(NDS)-0833, 2021). A site's number counts its element's sites in the structure's order.", "The gradients are those of the magnetic state, whose order, uneven filling of the orbitals or slight distortion can give a site a gradient or an asymmetry that the structure's symmetry forbids. Where it makes a site's atoms differ, the largest is given. An NQR line leaves out the hyperfine field of that order, which would split it.", "The remaining notes are on the crystal's structure and ground state.", "In our tests on oxides, the gap in r²SCAN with a U missed measured ones by 0.5 eV on average, and was about as often too wide as too narrow.", "r²SCAN+U can choose the wrong magnetic order, or give one to a crystal that really has none."], "caution": "Some of these results are doubtful; see the notes after them.", "structure": {"cell": {"a": 5.164, "b": 5.507, "c": 7.243, "alpha": 105.97, "beta": 106.98, "gamma": 99.2}, "sites": [["Li", "2i", 0.2816, 0.6418, 0.3021], ["Fe", "1a", 0, 0, 0], ["Fe", "1b", 0, 0, 0.5], ["S", "2i", 0.3202, 0.6411, 0.7486], ["O", "2i", 0.0815, 0.6437, 0.8236], ["O", "2i", 0.2898, 0.7794, 0.597], ["O", "2i", 0.3195, 0.3659, 0.6451], ["O", "2i", 0.4124, 0.2381, 0.0802], ["F", "2i", 0.1205, 0.9054, 0.2528]], "relaxed_in": "r²SCAN+U (U = 2.5 eV on Fe)", "starting_structure": "a calculated one from the Materials Project"}, "values": {"sites": {"Li": {"Vzz_1e21_V_per_m2": -0.133, "asymmetry": 0.49, "Vzz_axis": "at 53° to its shortest bond (to F)", "isotope": "7Li", "quadrupole_coupling_size_MHz": 0.128, "highest_NQR_line_MHz": 0.067}, "Fe1": {"Vzz_1e21_V_per_m2": 17.1, "asymmetry": 0.14}, "Fe2": {"Vzz_1e21_V_per_m2": 19.2, "asymmetry": 0.19}, "S": {"Vzz_1e21_V_per_m2": -1.18, "asymmetry": 0.16, "isotope": "33S", "quadrupole_coupling_size_MHz": 1.98, "highest_NQR_line_MHz": 0.994}, "O1": {"Vzz_1e21_V_per_m2": 13.9, "asymmetry": 0.21, "isotope": "17O", "quadrupole_coupling_size_MHz": 8.63, "highest_NQR_line_MHz": 2.57}, "O2": {"Vzz_1e21_V_per_m2": 14.1, "asymmetry": 0.17, "isotope": "17O", "quadrupole_coupling_size_MHz": 8.75, "highest_NQR_line_MHz": 2.61}, "O3": {"Vzz_1e21_V_per_m2": 14.2, "asymmetry": 0.25, "isotope": "17O", "quadrupole_coupling_size_MHz": 8.8, "highest_NQR_line_MHz": 2.61}, "O4": {"Vzz_1e21_V_per_m2": 14.0, "asymmetry": 0.11, "isotope": "17O", "quadrupole_coupling_size_MHz": 8.66, "highest_NQR_line_MHz": 2.59}, "F": {"Vzz_1e21_V_per_m2": 6.27, "asymmetry": 0.95}}}, "ground_state": {"method": "r²SCAN+U", "program": "dft", "energy_above_hull_meV_per_atom": 9, "magnetic_order": "antiferromagnetic"}, "notes_on_the_results": {"notes": ["Where the asymmetry is near 1, Vzz's sign and axis say little.", "The remaining notes are on the crystal's structure and ground state.", "The electrons with a U may settle in several states, and this is the lowest that a search found in this cell."]}, "run_times": {"this_property": ["r²SCAN+U single point with electric field gradients (32 atoms, 120 k-points, spin-polarised): 51 s on 16 vCPUs (AMD EPYC)."]}}